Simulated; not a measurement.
{"material": "amorphous SiO₂/largely crystalline HfO₂ with an oxide layer of 50% Ge and 50% Ho", "family": "dipole layers between amorphous silica and largely crystalline hafnia", "design": {"dopant": "Ho", "codopant": "Ge", "share": 50}, "added_cations_1e14_per_cm2": {"Ge": 3.63, "Ho": 3.63}, "method": "Learned potentials made this structure. NEP89 quenched the two films, and PET-MAD relaxed them, and then, with every mass set to 25 u, melted the middle of the stack at 5000 K, held it at 3200 K for 4.5 ps, cooled it to 1400 K in 9 ps and then to 100 K, and relaxed it. r²SCAN in our DFT code at 500 eV (PAW, Γ point, dipole correction) then relaxed it for up to 12 steps, towards 0.12 eV/Å. Atoms tagged 0 stayed where the potentials put them, and those tagged 2 moved as one body. The undoped stacks' and crystalline oxides' values were calculated beforehand in our DFT code, with the same PAW files. A threshold shift is the vacuum step of a blank, which is the same stack with a layer of HfO₂, less this stack's. The learned potential is poor for open 4f shells, so it melted Y in place of Ho, and only the DFT relaxation tells the two apart. There Ho is trivalent, with its 4f electrons held in the core, so their levels are left out of the gap.", "check_against_measurements": "This method missed its check: for six elements, differences between mean shifts were 0.32 V off, where 0.25 was allowed and predicting no change gives 0.44. That supports a large change's direction, and not its size. The other quantities are unchecked. No measured shift was compared for Ge. No measured shift was compared for Ho.", "limits": "There is no silicon channel, gate metal or fixed charge, and the layer was put at the interface by hand. The potentials have no explicit long-range electrostatics. PET-MAD's energies favour large dipoles more than r²SCAN's do, so it probably exaggerates differences between layers. The slab's free faces can set its gap. The melt's height is fixed by an assumed volume for each oxide, which the added thickness mostly repeats.", "note": "This is one small glass. Its step scatters from glass to glass by 0.6 to 1.2 V, depending on the layer, so only the mean of many is a prediction. A state's shares are as our DFT code divides it among the atoms, and another division would give other shares.", "caution": "Some of these results are doubtful; see the notes after them.", "zero_of_the_shifts": "The blank only adds HfO₂ to HfO₂, which should shift nothing, yet its vacuum step lies 0.26 ± 0.05 V from that of the stack with no layer, for an unknown cause. So the zero of these shifts is unsure by about that much, and those from the blank were mostly more negative than the measured ones. This layer's mean shift is negative from the blank and positive from the stack with no layer, so the calculation doesn't show which way it moves a threshold.", "threshold_shift_of_all_cells_V": {"mean": -0.225, "standard_error": 0.069, "cells": 126, "mean_from_the_stack_with_no_layer": 0.033}, "r2SCAN": {"vacuum_step_hafnia_less_silica_eV": -0.256, "slab_gap_eV": 2.571, "highest_filled_state_shares": {"O": 0.95, "Si": 0.0, "Hf": 0.05, "Ge": 0.0, "Ho": 0.0}, "lowest_empty_state_shares": {"O": 0.56, "Si": 0.06, "Hf": 0.0, "Ge": 0.37, "Ho": 0.01}, "threshold_shift_V": -1.314, "largest_force_left_eV_per_angstrom": 0.094, "dopants": {"Ge": {"effective_coordination_number": 3.74, "oxygen_bond_angstrom": 1.751, "share_of_its_oxygens_on_Si": 0.43, "share_of_its_oxygens_on_Hf": 0.36}, "Ho": {"effective_coordination_number": 5.48, "oxygen_bond_angstrom": 2.274, "share_of_its_oxygens_on_Si": 0.15, "share_of_its_oxygens_on_Hf": 0.8}}, "Si_O_Si_bridges": 44, "oxygens_on_one_Si": 8, "O_O_bonds": 0}, "structure_from_the_learned_potentials": {"cell_angstrom": [10.5, 10.5, 29.0], "elements": "O Si Si O O Si Si O O Si O O O O O O Si Si O O O O O Si O O O O O Si O O Si Si Si O O O O O Si O Si O O Si O Si O O O O O O Si Si Si O Si O Si O O O O O Si Si Si O O O O O O O Hf O O Hf Hf O Hf O Hf O O Hf O O O Hf O O Hf O Hf O O Hf O O O O Hf O O O Hf Hf O O O Hf O Hf O Hf O O O Hf O Hf O Hf O O O Hf O O Hf O O Hf O Hf O O O Hf O O O Ge O O O Ge Ho O O O O O Ho O Ho O O O O Ge Ho Ge", "tags": "0111011010010010000011001111000001011000110100110100011000110100110110001221211212112121121222211112112222122112222121112112211212111221221121221111111111111111111111", "positions_angstrom": [[3.617, 1.126, 7.291], [0.057, 1.842, 11.639], [6.725, 1.522, 11.019], [7.98, 1.016, 10.153], [2.63, 7.328, 5.465], [6.886, 5.725, 11.657], [2.96, 1.548, 11.353], [6.095, 4.151, 5.702], [5.693, 8.811, 13.706], [1.507, 3.139, 6.088], [9.418, 0.23, 5.919], [2.008, 8.41, 9.891], [2.141, 4.634, 5.848], [0.182, 6.115, 5.911], [5.831, 4.732, 12.415], [10.441, 2.784, 5.755], [6.279, 2.517, 5.892], [1.749, 6.162, 6.241], [7.219, 9.412, 6.77], [8.988, 1.961, 7.842], [5.995, 2.602, 10.007], [9.866, 3.353, 11.962], [2.459, 2.173, 5.191], [8.832, 9.543, 6.871], [7.665, 6.625, 12.772], [4.355, 8.567, 10.886], [9.138, 7.635, 10.867], [2.217, 7.999, 12.413], [9.32, 8.074, 6.475], [2.61, 7.685, 8.56], [4.846, 8.746, 6.232], [6.202, 2.205, 7.491], [6.778, 5.261, 6.692], [6.647, 9.927, 13.116], [9.443, 6.507, 6.847], [10.437, 1.367, 10.073], [6.801, 2.466, 12.371], [1.699, 2.822, 7.682], [9.465, 6.393, 8.478], [7.808, 2.2, 5.44], [8.758, 7.822, 12.459], [5.937, 6.55, 10.677], [3.26, 8.761, 6.008], [0.265, 5.602, 10.556], [5.09, 1.649, 5.175], [9.194, 1.832, 6.217], [2.982, 1.592, 9.757], [2.811, 8.902, 11.237], [9.324, 9.931, 8.37], [8.122, 5.241, 10.649], [3.969, 6.852, 8.874], [2.619, 8.9, 7.486], [6.53, 4.688, 8.192], [10.041, 0.866, 12.739], [5.399, 3.2, 12.778], [3.077, 2.262, 8.318], [6.088, 8.315, 7.138], [6.265, 6.781, 6.647], [9.305, 6.229, 10.065], [2.468, 0.936, 14.7], [3.602, 1.123, 5.661], [4.177, 2.391, 12.019], [8.343, 5.433, 6.348], [1.749, 6.509, 7.848], [6.122, 0.166, 11.709], [10.07, 7.606, 13.39], [5.746, 3.326, 8.569], [9.197, 0.92, 9.09], [5.074, 7.576, 9.841], [5.972, 8.356, 8.77], [3.092, 10.142, 5.158], [4.138, 3.494, 8.419], [10.384, 9.884, 15.894], [0.246, 7.845, 21.819], [0.294, 9.596, 23.773], [0.951, 3.709, 17.814], [1.66, 9.594, 22.298], [1.268, 5.437, 13.251], [8.779, 4.556, 18.575], [6.909, 2.588, 22.317], [5.281, 0.716, 19.825], [5.498, 0.843, 21.828], [2.769, 2.734, 18.266], [6.24, 1.03, 18.169], [9.501, 4.339, 23.409], [2.054, 7.709, 15.104], [8.353, 9.592, 23.839], [10.468, 4.125, 19.629], [6.687, 2.782, 16.291], [8.02, 4.338, 22.03], [9.924, 3.035, 15.311], [6.909, 6.089, 22.317], [3.096, 9.593, 23.833], [8.355, 6.092, 23.839], [1.66, 2.594, 22.296], [6.528, 9.58, 20.255], [7.514, 6.198, 18.181], [0.938, 5.856, 19.94], [9.026, 7.524, 18.039], [6.912, 9.59, 22.312], [1.49, 9.649, 20.262], [7.209, 9.285, 16.27], [5.539, 2.588, 23.789], [5.494, 4.337, 21.83], [1.659, 6.095, 22.298], [2.775, 7.845, 22.014], [6.674, 6.065, 20.134], [8.024, 7.84, 22.025], [9.499, 7.841, 23.408], [4.976, 4.659, 19.836], [5.922, 7.54, 18.022], [5.495, 7.834, 21.83], [8.354, 2.588, 23.842], [9.501, 0.841, 23.408], [5.54, 6.086, 23.789], [6.204, 0.627, 16.214], [0.244, 4.343, 21.817], [8.962, 9.481, 17.199], [2.239, 3.758, 15.376], [9.776, 9.88, 18.96], [0.296, 2.594, 23.774], [2.496, 6.256, 16.739], [6.79, 2.508, 20.18], [4.242, 4.342, 23.411], [5.539, 9.59, 23.78], [5.113, 8.042, 19.751], [8.39, 0.98, 16.937], [2.778, 0.842, 22.012], [9.482, 2.208, 19.343], [4.242, 7.841, 23.411], [4.093, 9.706, 19.401], [0.656, 5.709, 16.108], [5.428, 4.382, 16.402], [2.774, 4.346, 22.015], [0.295, 6.092, 23.775], [0.496, 0.785, 19.635], [0.248, 0.848, 21.817], [4.244, 0.841, 23.409], [4.564, 9.89, 16.187], [1.485, 2.675, 20.101], [8.026, 0.84, 22.022], [7.692, 2.589, 18.349], [3.097, 2.593, 23.825], [3.097, 6.095, 23.83], [4.156, 2.63, 19.668], [3.278, 2.37, 15.088], [7.044, 0.576, 14.255], [4.23, 6.085, 15.747], [2.093, 7.893, 17.735], [0.439, 4.674, 11.982], [0.49, 7.911, 19.416], [1.8, 0.943, 17.988], [4.012, 6.326, 19.975], [4.087, 2.256, 16.665], [1.623, 2.388, 11.823], [8.113, 9.251, 12.738], [9.309, 1.053, 14.777], [3.604, 4.648, 17.834], [5.611, 7.881, 15.689], [6.204, 4.321, 18.268], [2.761, 10.474, 11.678], [4.771, 3.217, 14.317], [6.848, 5.812, 16.263], [1.263, 7.258, 13.647], [2.288, 9.843, 16.357], [0.589, 3.984, 16.065]]}, "structure_after_r2SCAN": {"cell_angstrom": [10.5, 10.5, 29.0], "elements": "O Si Si O O Si Si O O Si O O O O O O Si Si O O O O O Si O O O O O Si O O Si Si Si O O O O O Si O Si O O Si O Si O O O O O O Si Si Si O Si O Si O O O O O Si Si Si O O O O O O O Hf O O Hf Hf O Hf O Hf O O Hf O O O Hf O O Hf O Hf O O Hf O O O O Hf O O O Hf Hf O O O Hf O Hf O Hf O O O Hf O Hf O Hf O O O Hf O O Hf O O Hf O Hf O O O Hf O O O Ge O O O Ge Ho O O O O O Ho O Ho O O O O Ge Ho Ge", "tags": "0111011010010010000011001111000001011000110100110100011000110100110110001221211212112121121222211112112222122112222121112112211212111221221121221111111111111111111111", "positions_angstrom": [[3.617, 1.126, 7.291], [0.01, 1.69, 11.577], [6.76, 1.439, 10.966], [8.089, 1.063, 10.166], [2.63, 7.328, 5.465], [6.927, 5.618, 11.557], [2.936, 1.526, 11.313], [6.095, 4.151, 5.702], [5.86, 8.572, 13.481], [1.507, 3.139, 6.088], [9.418, 0.23, 5.919], [1.976, 8.401, 9.866], [2.141, 4.634, 5.848], [0.182, 6.115, 5.911], [5.825, 4.621, 12.247], [10.441, 2.784, 5.755], [6.279, 2.517, 5.892], [1.749, 6.162, 6.241], [7.219, 9.412, 6.77], [8.988, 1.961, 7.842], [6.004, 2.533, 9.974], [9.797, 3.14, 11.968], [2.459, 2.173, 5.191], [8.832, 9.543, 6.871], [7.746, 6.404, 12.716], [4.302, 8.529, 10.892], [9.517, 7.237, 10.961], [2.089, 8.017, 12.384], [9.32, 8.074, 6.475], [2.61, 7.685, 8.56], [4.846, 8.746, 6.232], [6.202, 2.205, 7.491], [6.778, 5.261, 6.692], [6.823, 9.684, 12.908], [9.443, 6.507, 6.847], [10.534, 1.297, 9.988], [6.802, 2.333, 12.333], [1.699, 2.822, 7.682], [9.465, 6.393, 8.478], [7.808, 2.2, 5.44], [8.916, 7.535, 12.45], [5.999, 6.562, 10.652], [3.26, 8.761, 6.008], [0.311, 5.031, 10.287], [5.09, 1.649, 5.175], [9.194, 1.832, 6.217], [2.952, 1.574, 9.728], [2.75, 8.879, 11.229], [9.324, 9.931, 8.37], [8.112, 5.087, 10.528], [3.969, 6.852, 8.874], [2.619, 8.9, 7.486], [6.53, 4.688, 8.192], [10.241, 0.574, 12.614], [5.427, 3.109, 12.68], [3.077, 2.262, 8.318], [6.088, 8.315, 7.138], [6.265, 6.781, 6.647], [9.442, 5.923, 10.02], [2.627, 0.605, 14.47], [3.602, 1.123, 5.661], [4.16, 2.345, 11.947], [8.343, 5.433, 6.348], [1.749, 6.509, 7.848], [6.238, 0.014, 11.562], [10.099, 7.342, 13.544], [5.746, 3.326, 8.569], [9.246, 0.912, 9.065], [5.078, 7.572, 9.854], [5.972, 8.356, 8.77], [3.092, 10.142, 5.158], [4.138, 3.494, 8.419], [10.583, 9.563, 15.69], [0.375, 7.464, 21.537], [0.424, 9.215, 23.492], [1.103, 3.391, 17.555], [1.789, 9.214, 22.017], [1.423, 5.27, 12.943], [8.929, 4.199, 18.298], [7.038, 2.207, 22.035], [5.417, 0.327, 19.549], [5.627, 0.462, 21.547], [2.891, 2.369, 18.052], [6.398, 0.656, 17.909], [9.63, 3.958, 23.127], [2.264, 7.389, 14.95], [8.482, 9.211, 23.557], [10.595, 3.767, 19.37], [6.829, 2.416, 16.05], [8.15, 3.957, 21.748], [10.053, 2.733, 15.095], [7.038, 5.708, 22.035], [3.225, 9.212, 23.551], [8.484, 5.711, 23.557], [1.789, 2.213, 22.014], [6.663, 9.201, 19.965], [7.661, 5.837, 17.906], [1.072, 5.492, 19.658], [9.184, 7.15, 17.789], [7.041, 9.209, 22.031], [1.618, 9.273, 19.978], [7.37, 8.92, 16.004], [5.668, 2.207, 23.508], [5.623, 3.956, 21.549], [1.788, 5.714, 22.017], [2.904, 7.464, 21.733], [6.813, 5.708, 19.852], [8.153, 7.459, 21.744], [9.628, 7.46, 23.127], [5.119, 4.282, 19.564], [6.07, 7.18, 17.734], [5.624, 7.453, 21.548], [8.483, 2.207, 23.56], [9.63, 0.46, 23.126], [5.669, 5.705, 23.508], [6.362, 0.262, 15.977], [0.373, 3.962, 21.535], [9.129, 9.093, 16.938], [2.346, 3.437, 15.099], [9.898, 9.505, 18.702], [0.425, 2.213, 23.492], [2.66, 5.918, 16.572], [6.928, 2.143, 19.907], [4.371, 3.961, 23.129], [5.668, 9.209, 23.498], [5.257, 7.668, 19.469], [8.549, 0.602, 16.701], [2.907, 0.461, 21.731], [9.623, 1.85, 19.07], [4.372, 7.46, 23.129], [4.24, 9.33, 19.087], [0.814, 5.419, 15.85], [5.58, 4.047, 16.164], [2.902, 3.966, 21.733], [0.424, 5.711, 23.493], [0.621, 0.405, 19.367], [0.378, 0.467, 21.535], [4.373, 0.46, 23.128], [4.716, 9.517, 15.948], [1.614, 2.304, 19.824], [8.155, 0.46, 21.74], [7.837, 2.23, 18.098], [3.226, 2.212, 23.544], [3.226, 5.714, 23.548], [4.299, 2.242, 19.414], [3.388, 2.045, 14.916], [7.272, 0.3, 14.042], [4.377, 5.776, 15.569], [2.224, 7.558, 17.548], [0.628, 4.26, 11.816], [0.602, 7.548, 19.172], [1.932, 0.583, 17.725], [4.155, 5.952, 19.671], [4.208, 1.872, 16.462], [1.581, 2.462, 11.725], [8.263, 8.994, 12.468], [9.489, 0.743, 14.651], [3.756, 4.262, 17.595], [5.751, 7.555, 15.442], [6.369, 3.962, 18.015], [2.696, 10.471, 11.623], [4.86, 3.032, 14.214], [6.998, 5.458, 15.991], [1.317, 7.005, 13.569], [2.469, 9.483, 16.174], [0.72, 3.696, 15.826]]}, "notes_on_the_results": {"known_limit": "Where our DFT code holds a lanthanide's 4f shell in the core, it uses pslibrary's PAW files with an added f projector. That projector was set by agreement with VASP, so a repeat in VASP isn't wholly independent. "}, "run_times": ["melt and quench of 2 cells with the learned potential PET-MAD, 64 runs (166 atoms): 2,345 to 5,804 s each on 4 vCPUs (AMD EPYC, Intel Xeon).", "r²SCAN relaxation in our DFT code, 127 runs (166 atoms): 104 to 1,293 s each on 16 vCPUs (AMD EPYC, Intel Xeon).", "HSE06 single point in our DFT code, 4 runs (166 atoms): 643 to 992 s each on 16 vCPUs (AMD EPYC)."]}